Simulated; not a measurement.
{"formula": "TiFeNi14", "space_group": "P4/mmm", "property": "electric field gradients and quadrupole couplings", "method": {"name": "r²SCAN", "program": "our DFT code", "known_error": "In our tests on 74 crystals, none a known magnet or with a U, 83 quadrupole couplings lay typically 10% from the measured ones, but small ones can be far off, and in four salts with nearly degenerate d orbitals Fe's Mössbauer splittings were mostly 1.6 to 3 times too large."}, "notes": ["The gradients are for atoms at rest. Vzz is the tensor's principal value of largest size. A coupling is the size of eQVzz/h, for the isotope's tabulated quadrupole moment Q (Stone, IAEA, INDC(NDS)-0833, 2021). A site's number counts its element's sites in the structure's order.", "The gradients are those of the magnetic state, whose order, uneven filling of the orbitals or slight distortion can give a site a gradient or an asymmetry that the structure's symmetry forbids. Where it makes a site's atoms differ, the largest is given. An NQR line leaves out the hyperfine field of that order, which would split it.", "The remaining notes are on the crystal's structure and ground state.", "r²SCAN puts the magnetic metals Cr, Fe and Co too low in energy beside many of their compounds, so one that has been made can seem unstable, most of all where that element is among its competing phases.", "r²SCAN can give a metal moments that are too large, or that the real one lacks, and can choose the wrong order."], "caution": "Some of these results are doubtful; see the notes after them.", "structure": {"cell": {"a": 4.972, "c": 7.021}, "sites": [["Ti", "1a", 0, 0, 0], ["Fe", "1c", 0.5, 0.5, 0], ["Ni", "1b", 0, 0, 0.5], ["Ni", "1d", 0.5, 0.5, 0.5], ["Ni", "2e", 0, 0.5, 0.5], ["Ni", "2f", 0, 0.5, 0], ["Ni", "8r", 0.252, 0.252, 0.2539]], "relaxed_in": "r²SCAN", "starting_structure": "a calculated one from the Alexandria database"}, "values": {"sites": {"Ti": {"Vzz_1e21_V_per_m2": -1.0, "asymmetry": 0.0, "Vzz_axis": "along c", "isotope": "49Ti", "quadrupole_coupling_size_MHz": 5.96, "highest_NQR_line_MHz": 1.28}, "Fe": {"Vzz_1e21_V_per_m2": -0.75, "asymmetry": 0.0}, "Ni1": {"Vzz_1e21_V_per_m2": -1.64, "asymmetry": 0.0, "isotope": "61Ni", "quadrupole_coupling_size_MHz": 6.44, "highest_NQR_line_MHz": 3.22}, "Ni2": {"Vzz_1e21_V_per_m2": -1.99, "asymmetry": 0.0, "isotope": "61Ni", "quadrupole_coupling_size_MHz": 7.8, "highest_NQR_line_MHz": 3.9}, "Ni3": {"Vzz_1e21_V_per_m2": -1.09, "asymmetry": 0.81, "isotope": "61Ni", "quadrupole_coupling_size_MHz": 4.27, "highest_NQR_line_MHz": 2.36}, "Ni4": {"Vzz_1e21_V_per_m2": 3.23, "asymmetry": 0.04, "isotope": "61Ni", "quadrupole_coupling_size_MHz": 12.7, "highest_NQR_line_MHz": 6.33}, "Ni5": {"Vzz_1e21_V_per_m2": 0.98, "asymmetry": 0.49, "isotope": "61Ni", "quadrupole_coupling_size_MHz": 3.85, "highest_NQR_line_MHz": 2.0}}}, "ground_state": {"method": "r²SCAN", "program": "our DFT code", "energy_above_hull_meV_per_atom": 43, "magnetic_order": "ferromagnetic"}, "notes_on_the_results": {"notes": ["The gradient at Ni1, Ni2, Ni3, Ni4 and Ni5 is less sure than the known error says. In our repeats of gradients over 0.3 × 10²¹ V/m² that passed our other checks, our DFT code's and VASP's sizes differed by over a quarter at 17 of 48 sites of Ni and 12 of 44 of Ir, against 4% of all others.", "At Fe, Ni1, Ni2, Ni3, Ni4 and Ni5, a coarser mesh of k-points may change the gradient by up to a quarter, or by 0.04 × 10²¹ V/m² where it is small.", "Where the asymmetry is near 1, Vzz's sign and axis say little."]}, "run_times": {"this_property": ["Our DFT code, r²SCAN single point with electric field gradients, 2 runs (16 atoms, spin-polarised): 61 s (490 k-points) and 1.9 min (1,134 k-points) on 16 vCPUs (AMD EPYC)."]}}